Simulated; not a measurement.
{"material": "amorphous SiO₂/largely crystalline HfO₂ with an oxide layer of 75% Ca and 25% Li", "family": "dipole layers between amorphous silica and largely crystalline hafnia", "design": {"dopant": "Ca", "codopant": "Li", "share": 25}, "added_cations_1e14_per_cm2": {"Ca": 5.44, "Li": 1.81}, "method": "Learned potentials made this structure. NEP89 quenched the two films, and PET-MAD relaxed them, and then, with every mass set to 25 u, melted the middle of the stack at 5000 K, held it at 3200 K for 4.5 ps, cooled it to 1400 K in 9 ps and then to 100 K, and relaxed it. r²SCAN at 500 eV (PAW, Γ point, dipole correction) then relaxed it for up to 12 steps, towards 0.12 eV/Å. Atoms tagged 0 stayed where the potentials put them, and those tagged 2 moved as one body. The undoped stacks' and crystalline oxides' values were calculated beforehand in the DFT code, with the same PAW files. A threshold shift is the vacuum step of a blank, which is the same stack with a layer of HfO₂, less this stack's.", "check_against_measurements": "This method missed its check: for six elements, differences between mean shifts were 0.32 V off, where 0.25 was allowed and predicting no change gives 0.44. That supports a large change's direction, and not its size. The other quantities are unchecked. No measured shift was compared for Ca. No measured shift was compared for Li.", "limits": "There is no silicon channel, gate metal or fixed charge, and the layer was put at the interface by hand. The potentials have no explicit long-range electrostatics. PET-MAD's energies favour large dipoles more than r²SCAN's do, so it probably exaggerates differences between layers. The slab's free faces can set its gap. The melt's height is fixed by an assumed volume for each oxide, which the added thickness mostly repeats.", "note": "This is one small glass. Its step scatters from glass to glass by 0.6 to 1.2 V, depending on the layer, so only the mean of many is a prediction. A state's shares are as the DFT code divides it among the atoms, and another division would give other shares.", "zero_of_the_shifts": "The blank only adds HfO₂ to HfO₂, which should shift nothing, yet its vacuum step lies 0.26 ± 0.05 V from that of the stack with no layer, for an unknown cause. So the zero of these shifts is unsure by about that much, and those from the blank were mostly more negative than the measured ones.", "threshold_shift_of_all_cells_V": {"mean": -0.834, "standard_error": 0.082, "cells": 124, "mean_from_the_stack_with_no_layer": -0.563}, "r2SCAN": {"vacuum_step_hafnia_less_silica_eV": -1.305, "slab_gap_eV": 4.278, "highest_filled_state_shares": {"O": 0.95, "Si": 0.03, "Hf": 0.0, "Ca": 0.01, "Li": 0.01}, "lowest_empty_state_shares": {"O": 0.4, "Si": 0.0, "Hf": 0.6, "Ca": 0.0, "Li": 0.0}, "threshold_shift_V": -0.619, "largest_force_left_eV_per_angstrom": 0.488, "dopants": {"Ca": {"effective_coordination_number": 4.85, "oxygen_bond_angstrom": 2.349, "share_of_its_oxygens_on_Si": 0.58, "share_of_its_oxygens_on_Hf": 0.54}, "Li": {"effective_coordination_number": 3.92, "oxygen_bond_angstrom": 1.966, "share_of_its_oxygens_on_Si": 0.62, "share_of_its_oxygens_on_Hf": 0.5}}, "Si_O_Si_bridges": 40, "oxygens_on_one_Si": 16, "O_O_bonds": 0}, "structure_from_the_learned_potentials": {"cell_angstrom": [10.5, 10.5, 28.0], "elements": "O O O O O Si O Si O O O O Si O Si O Si O Si O O O O Si O Si Si Si O Si O O O Si O Si Si O Si Si O O Si O O Si O Si O O O O O O O Si Si O O O O Si O O O O O O Si O O Si O O O O Hf O Hf Hf Hf Hf O O O O O O O Hf O O O O O O Hf O Hf Hf O O O O O O Hf O O O O Hf O Hf O O O Hf O Hf O O O O Hf O O O O O Hf Hf Hf O O Hf Hf O O Hf O Hf Hf Hf O O O Ca Ca Ca Ca Ca Li O Li O O O Ca", "tags": "111010001010100110011111111010010001111111010010001100111010000001000010112111222221212221211121221211112122112121212222221122122212111112112112111111111111111", "positions_angstrom": [[4.239, 2.046, 9.907], [2.57, 7.812, 9.827], [6.218, 5.545, 13.519], [7.817, 4.798, 7.863], [0.084, 3.853, 11.988], [1.522, 1.25, 6.112], [5.402, 3.393, 7.606], [4.64, 0.647, 6.244], [4.759, 9.933, 16.886], [2.52, 8.545, 5.292], [4.076, 4.588, 9.681], [1.077, 5.396, 6.593], [4.42, 0.538, 9.346], [9.558, 6.74, 7.824], [8.636, 4.002, 6.707], [9.402, 1.144, 9.226], [2.344, 7.063, 11.252], [3.071, 0.876, 5.998], [10.462, 2.067, 8.466], [5.278, 10.296, 10.505], [1.444, 7.993, 12.295], [7.586, 6.671, 9.711], [1.767, 0.299, 13.71], [10.433, 5.316, 11.301], [0.437, 1.294, 11.449], [0.264, 7.521, 13.388], [4.835, 0.947, 16.25], [1.106, 8.886, 6.01], [6.287, 2.963, 13.9], [4.436, 5.568, 5.611], [0.708, 10.421, 5.55], [0.771, 2.97, 9.565], [4.964, 9.688, 5.61], [10.241, 6.297, 6.405], [1.336, 2.779, 5.507], [5.445, 9.611, 12.011], [3.941, 3.347, 10.79], [9.523, 9.73, 11.045], [3.17, 10.168, 14.101], [9.461, 0.776, 10.821], [6.105, 8.178, 11.8], [9.552, 5.147, 9.969], [2.011, 4.146, 6.139], [9.775, 8.73, 13.669], [1.316, 8.785, 7.636], [4.153, 4.334, 8.091], [2.537, 3.093, 11.521], [5.995, 3.208, 6.082], [0.04, 7.7, 5.627], [4.352, 5.691, 7.232], [1.405, 5.799, 10.872], [0.92, 6.936, 14.747], [7.597, 3.036, 5.976], [9.241, 5.176, 5.738], [3.009, 10.246, 9.169], [0.99, 2.787, 11.154], [5.326, 4.178, 13.454], [9.753, 3.099, 7.448], [9.885, 6.407, 12.419], [5.626, 4.54, 5.217], [3.855, 8.33, 7.531], [4.02, 8.399, 5.902], [4.667, 7.1, 5.165], [5.421, 1.825, 5.478], [1.115, 1.322, 7.658], [4.004, 9.562, 12.797], [2.792, 3.655, 7.492], [5.012, 0.698, 7.828], [2.661, 8.774, 8.554], [3.067, 4.83, 5.097], [5.067, 3.848, 11.829], [8.626, 5.834, 8.793], [0.329, 1.669, 16.558], [3.264, 6.423, 16.471], [2.256, 1.939, 22.901], [3.862, 4.332, 17.93], [1.789, 7.878, 16.59], [0.437, 6.726, 17.553], [7.505, 8.336, 22.474], [2.254, 5.75, 21.379], [0.505, 8.337, 22.477], [0.505, 3.086, 22.476], [7.506, 6.863, 21.086], [7.812, 9.882, 17.525], [0.504, 9.588, 20.892], [8.967, 1.655, 14.642], [0.506, 1.615, 21.087], [5.756, 7.191, 22.9], [0.506, 4.338, 20.894], [7.233, 5.954, 15.39], [9.253, 9.63, 22.848], [3.691, 6.614, 11.938], [2.24, 5.741, 19.321], [8.04, 7.279, 16.761], [9.254, 1.939, 22.9], [4.197, 0.791, 14.767], [4.006, 8.336, 22.478], [7.504, 1.614, 21.086], [3.842, 2.725, 18.955], [5.754, 5.75, 21.378], [5.363, 7.978, 18.423], [2.552, 0.487, 19.198], [2.88, 8.904, 15.106], [1.647, 2.902, 18.768], [2.255, 7.19, 22.903], [6.011, 2.848, 18.941], [5.754, 0.501, 21.376], [9.255, 7.189, 22.902], [5.653, 0.376, 19.257], [2.798, 8.135, 18.361], [4.003, 4.336, 20.895], [7.331, 1.183, 18.31], [7.504, 9.587, 20.891], [0.584, 4.865, 18.619], [4.003, 9.586, 20.893], [0.667, 9.588, 17.24], [2.252, 9.631, 22.851], [2.254, 0.501, 21.377], [0.505, 6.864, 21.087], [9.255, 0.501, 21.375], [5.755, 1.94, 22.901], [5.754, 4.382, 22.853], [8.336, 1.656, 11.591], [5.738, 5.657, 19.319], [7.505, 3.086, 22.477], [4.005, 1.614, 21.088], [8.387, 2.931, 17.679], [4.005, 6.862, 21.09], [7.503, 4.337, 20.893], [2.252, 4.381, 22.854], [3.975, 6.306, 18.37], [9.255, 5.75, 21.378], [4.068, 9.589, 18.807], [5.956, 7.621, 15.233], [9.346, 0.78, 19.157], [9.455, 3.108, 16.018], [6.466, 8.561, 16.885], [9.254, 4.379, 22.85], [8.879, 4.826, 15.136], [7.487, 1.559, 13.346], [5.755, 9.632, 22.85], [0.697, 1.002, 18.352], [7.2, 4.471, 18.669], [4.005, 3.085, 22.478], [3.812, 1.882, 17.101], [3.981, 4.424, 14.262], [9.161, 5.336, 19.171], [9.468, 8.342, 18.315], [5.65, 6.212, 10.902], [2.813, 3.866, 16.019], [8.314, 8.057, 11.519], [0.017, 10.458, 15.062], [10.315, 5.885, 15.895], [0.52, 4.261, 16.672], [0.906, 9.996, 12.157], [6.373, 1.37, 16.442], [6.457, 10.464, 12.957], [6.511, 4.94, 16.829], [4.045, 6.933, 14.202]]}, "structure_after_r2SCAN": {"cell_angstrom": [10.5, 10.5, 28.0], "elements": "O O O O O Si O Si O O O O Si O Si O Si O Si O O O O Si O Si Si Si O Si O O O Si O Si Si O Si Si O O Si O O Si O Si O O O O O O O Si Si O O O O Si O O O O O O Si O O Si O O O O Hf O Hf Hf Hf Hf O O O O O O O Hf O O O O O O Hf O Hf Hf O O O O O O Hf O O O O Hf O Hf O O O Hf O Hf O O O O Hf O O O O O Hf Hf Hf O O Hf Hf O O Hf O Hf Hf Hf O O O Ca Ca Ca Ca Ca Li O Li O O O Ca", "tags": "111010001010100110011111111010010001111111010010001100111010000001000010112111222221212221211121221211112122112121212222221122122212111112112112111111111111111", "positions_angstrom": [[4.236, 1.933, 9.923], [2.598, 7.733, 9.763], [6.49, 5.317, 13.207], [7.817, 4.798, 7.863], [0.109, 3.75, 11.942], [1.522, 1.25, 6.112], [5.402, 3.393, 7.606], [4.64, 0.647, 6.244], [5.229, 9.457, 16.35], [2.52, 8.545, 5.292], [4.04, 4.516, 9.676], [1.077, 5.396, 6.593], [4.454, 0.464, 9.32], [9.558, 6.74, 7.824], [8.636, 4.002, 6.707], [9.406, 1.157, 9.247], [2.352, 6.924, 11.146], [3.071, 0.876, 5.998], [10.462, 2.067, 8.466], [5.445, 10.151, 10.302], [1.419, 7.864, 12.143], [7.619, 6.676, 9.717], [1.712, -0.064, 13.598], [10.436, 5.188, 11.207], [0.494, 1.189, 11.392], [0.256, 7.398, 13.225], [5.222, 0.472, 15.751], [1.106, 8.886, 6.01], [6.594, 2.796, 13.686], [4.436, 5.568, 5.611], [0.708, 10.421, 5.55], [0.831, 2.937, 9.547], [4.964, 9.688, 5.61], [10.241, 6.297, 6.405], [1.336, 2.779, 5.507], [5.443, 9.455, 11.799], [3.948, 3.247, 10.76], [9.694, 9.56, 10.857], [3.193, 9.924, 13.796], [9.509, 0.624, 10.798], [5.998, 7.968, 11.707], [9.516, 5.022, 9.907], [2.011, 4.146, 6.139], [9.644, 8.508, 13.505], [1.316, 8.785, 7.636], [4.153, 4.334, 8.091], [2.57, 2.996, 11.549], [5.995, 3.208, 6.082], [0.04, 7.7, 5.627], [4.352, 5.691, 7.232], [1.39, 5.682, 10.734], [0.972, 6.927, 14.595], [7.597, 3.036, 5.976], [9.241, 5.176, 5.738], [3.017, 10.213, 9.204], [1.028, 2.685, 11.124], [5.583, 3.954, 13.252], [9.753, 3.099, 7.448], [9.875, 6.257, 12.33], [5.626, 4.54, 5.217], [3.855, 8.33, 7.531], [4.02, 8.399, 5.902], [4.667, 7.1, 5.165], [5.421, 1.825, 5.478], [1.115, 1.322, 7.658], [3.915, 9.577, 12.361], [2.792, 3.655, 7.492], [5.012, 0.698, 7.828], [2.661, 8.774, 8.554], [3.067, 4.83, 5.097], [5.201, 3.673, 11.666], [8.626, 5.834, 8.793], [0.903, 1.326, 16.199], [3.783, 6.254, 16.017], [2.83, 1.41, 22.419], [4.407, 3.955, 17.27], [2.245, 7.553, 16.249], [0.964, 6.356, 17.287], [8.08, 7.808, 21.992], [2.828, 5.221, 20.896], [1.08, 7.809, 21.994], [1.08, 2.557, 21.994], [8.08, 6.335, 20.604], [8.485, 9.624, 16.852], [1.079, 9.059, 20.409], [9.334, 1.331, 14.412], [1.08, 1.086, 20.604], [6.331, 6.663, 22.418], [1.08, 3.809, 20.411], [7.746, 5.612, 14.963], [9.828, 9.102, 22.365], [3.686, 6.42, 11.821], [2.875, 5.247, 18.852], [8.566, 6.877, 16.428], [9.829, 1.41, 22.418], [4.174, 0.603, 14.488], [4.58, 7.808, 21.995], [8.079, 1.085, 20.604], [4.45, 2.529, 18.515], [6.329, 5.221, 20.896], [5.929, 7.566, 17.913], [3.035, -0.052, 18.776], [3.232, 8.589, 14.724], [2.284, 2.485, 18.302], [2.829, 6.661, 22.42], [6.602, 2.39, 18.435], [6.329, -0.028, 20.893], [9.83, 6.661, 22.419], [6.342, -0.181, 18.757], [3.34, 7.725, 18.021], [4.578, 3.807, 20.413], [7.967, 0.751, 17.92], [8.079, 9.058, 20.408], [1.173, 4.467, 18.168], [4.578, 9.058, 20.41], [1.136, 9.225, 16.981], [2.827, 9.103, 22.368], [2.829, -0.028, 20.894], [1.08, 6.336, 20.605], [9.83, -0.027, 20.893], [6.33, 1.412, 22.418], [6.329, 3.853, 22.37], [8.359, 1.292, 11.694], [6.264, 5.164, 18.848], [8.079, 2.557, 21.994], [4.58, 1.085, 20.605], [8.891, 2.492, 17.183], [4.579, 6.334, 20.608], [8.077, 3.808, 20.411], [2.827, 3.852, 22.371], [4.543, 5.932, 17.834], [9.83, 5.222, 20.895], [4.615, 9.187, 18.322], [6.599, 7.372, 14.779], [9.853, 0.345, 18.733], [10.022, 2.77, 15.586], [7.07, 8.245, 16.425], [9.829, 3.851, 22.367], [9.377, 4.495, 14.786], [7.565, 1.159, 13.52], [6.33, 9.103, 22.367], [1.263, 0.6, 17.979], [7.765, 4.057, 18.171], [4.58, 2.557, 21.995], [4.455, 1.349, 16.882], [4.268, 4.165, 14.098], [9.712, 4.851, 18.703], [9.991, 7.895, 18.056], [5.702, 6.035, 10.763], [3.152, 2.963, 15.578], [8.274, 8.064, 11.525], [0.02, 9.994, 15.01], [10.678, 5.616, 15.668], [1.093, 3.932, 16.236], [0.978, 9.836, 11.915], [6.792, 0.816, 15.56], [6.444, 10.187, 12.835], [7.002, 4.596, 16.377], [4.55, 6.727, 13.911]]}, "run_times": ["melt and quench of 2 cells with the learned potential PET-MAD, 64 runs (159 atoms): 1,928 to 5,851 s each on 4 vCPUs (AMD EPYC, Intel Xeon).", "r²SCAN relaxation, 124 runs (159 atoms): 124 to 1,254 s each on 16 vCPUs (AMD EPYC, Intel Xeon).", "HSE06 single point, 4 runs (159 atoms): 362 to 1,818 s each on 16 vCPUs (AMD EPYC, Intel Xeon)."]}